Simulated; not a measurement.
{"reaction": "SnMe3(hmds) → SnMe3 + hmds", "what": "Loss of hmds from (bis(trimethylsilyl)amido)trimethyltin as a radical, in the gas", "ligands": {"Me": "methyl", "hmds": "bis(trimethylsilyl)amido"}, "about": "Each species is calculated as one uncharged molecule in vacuum, in its lowest form found, whatever its form in a real solid, liquid or vapour. Molecules are chosen to fill series, and some have never been made.", "series": ["Loss of hmds from MMe3(hmds) as a radical, in the gas", "Loss of X from SnMe3X as a radical, in the gas", "Loss of hmds from Sn(hmds)Z3 as a radical, in the gas"], "method": {"program": "The DFT code, in Gaussian basis sets, with all electrons and scalar relativity (X2C).", "structures": "Shapes, conformers and spins were searched with the learned potential OrbMol-v2. The lowest few of each spin were then relaxed in PBE0-D3(BJ), which also gave the harmonic vibrations. That used x2c-TZVPPall on C and H, and the energies' basis on other atoms.", "energies": "Single points on those structures, each with a search for lower electronic states, in x2c-TZVPPall (quadruple zeta from K on) with added diffuse functions, and with no counterpoise correction. Open shells are unrestricted, and so is a singlet where that lowers it. Each species has the spin that is lowest in ωB97M-V, which is the main method. ωB97M(2) is a double hybrid.", "CCSD(T)": "On restricted Hartree–Fock orbitals, in x2c-TZVPPall, plus MP2's change on going to x2c-QZVPPall with added diffuse functions. Hf to Hg instead have cc-pwCVTZ-PP and cc-pwCVQZ-PP, with core potentials. The valence is correlated, with any shells just under it, and the rest is frozen. It isn't extrapolated to a complete basis.", "thermal_terms": "An ideal gas at 1 bar, of rigid rotors with PBE0-D3(BJ)'s unscaled harmonic vibrations. The entropy of modes under about 100 cm⁻¹ is damped by Grimme's formula. Only one conformer counts, so entropies and free energies of floppy molecules are rough. All the methods share these terms, and the spin–orbit shift.", "charges_and_bond_orders": "Intrinsic charges and spin populations come from the DFT code's own form of intrinsic atomic orbitals, and bond orders are Wiberg–Mayer indices in similar orbitals.", "spin_orbit_coupling": "Its shift is that of self-consistent two-component PBE0, in a triple-zeta basis with spin–orbit core potentials on heavy atoms. A light degenerate radical has its first-order lowering instead, and a free F, Cl or Br atom has its hydride's shift plus that lowering (an atom's from the DFT code's built-in PBE atom)."}, "check_against_measurements": "This reaction counts as unchecked, as the check had too few cases like it. On 36 measured main-group bond enthalpies (nearly all to H, halogens or alkyls, and none of them to Ga or In), ωB97M-V is off by a mean of 10 kJ/mol (3.1%), and passes the marks that were set beforehand.", "check_of_the_search": "Of 139 random reactions that were searched again, with 2.5 times the effort and other random starts, 0 of 263 species and 2 of 32 saddles came out over 4 kJ/mol lower. The largest fall in a barrier was 41 kJ/mol (13%). The reaction enthalpies moved by a mean of 0.1 kJ/mol (0.04%). That leaves out 1 whose repeat hadn't ended.", "products_less_reactants": {"enthalpy_at_298_K_kJ_per_mol": {"ωB97M-V": 351.1, "PBE0-D3(BJ)": 335.2, "r²SCAN-D4": 317.4, "ωB97M(2)": 358.4, "CCSD(T)": 359.9}, "agreement": "The 5 values agree on its sign. They span 42 kJ/mol, or 12% of ωB97M-V's.", "its_parts_kJ_per_mol": {"ωB97M-V electronic energy": 362.3, "spin–orbit shift": -0.4, "PBE0-D3(BJ) zero-point energy": -13.7, "heating to 298 K": 3.0}, "PBE0-D3(BJ)_entropy_at_298_K_J_per_mol_K": 221, "ωB97M-V_Gibbs_energy_at_1_bar_kJ_per_mol": {"298 K": 285, "500 K": 241, "700 K": 197}, "D3(BJ)_dispersion's_part_of_PBE0's_value_kJ_per_mol": 36.8}, "the_broken_bond_in_PBE0-D3(BJ)": {"ligand": "hmds", "distances_Å": {"Sn–N": 2.069}, "bond_order": 0.75, "relaxed_force_constant_N_per_m": 237, "ligand's_intrinsic_charge_e": -0.42, "ligand's_Bader_charge_e": -0.59, "electronic_energy_to_part_the_unrelaxed_fragments_kJ_per_mol": 364, "their_relaxation_afterwards_kJ_per_mol": {"the rest": -4, "the ligand": -15}}, "ceilings_on_the_rate": {"method": "A rough ceiling, as no path was searched: the equilibrium constant, times the rate at which the two products would rejoin if every collision of hard spheres 5 Å across did so, and at most kT/h. A barrier to rejoining, a change of spin or the need to line up makes the real rate lower, perhaps by powers of ten. It's the forward rate alone, in the high-pressure limit, so a small molecule at a reactor's pressure can be far slower, and a surface far faster. The rates aren't checked against measurements, and an error of 10 kJ/mol changes one 8-fold at 300 °C. The methods share their entropies, whose error can be tenfold too, and isn't in the spread.", "200 °C": {"log10_of_the_rate_per_s": {"ωB97M-V": -17.6, "PBE0-D3(BJ)": -15.8, "r²SCAN-D4": -13.9, "ωB97M(2)": -18.4, "CCSD(T)": -18.5}, "spread_across_methods_in_powers_of_ten": 4.7, "in_ωB97M-V": {"set_by": "the products' parting", "ΔH_kJ_per_mol": 350, "log10_of_the_prefactor_of_exp(−ΔH/RT)_per_s": 21.0}}, "300 °C": {"log10_of_the_rate_per_s": {"ωB97M-V": -10.9, "PBE0-D3(BJ)": -9.4, "r²SCAN-D4": -7.8, "ωB97M(2)": -11.5, "CCSD(T)": -11.7}, "spread_across_methods_in_powers_of_ten": 3.9, "in_ωB97M-V": {"set_by": "the products' parting", "ΔH_kJ_per_mol": 349, "log10_of_the_prefactor_of_exp(−ΔH/RT)_per_s": 20.9}}, "400 °C": {"log10_of_the_rate_per_s": {"ωB97M-V": -6.2, "PBE0-D3(BJ)": -4.9, "r²SCAN-D4": -3.6, "ωB97M(2)": -6.7, "CCSD(T)": -6.9}, "spread_across_methods_in_powers_of_ten": 3.3, "in_ωB97M-V": {"set_by": "the products' parting", "ΔH_kJ_per_mol": 347, "log10_of_the_prefactor_of_exp(−ΔH/RT)_per_s": 20.8}}}, "species": [{"species": "SnMe3(hmds)", "name": "(bis(trimethylsilyl)amido)trimethyltin", "formula": "C9H27NSi2Sn", "spin": "singlet", "starts_relaxed": {"by the learned potential": 32, "by DFT, until clearly higher": 2}, "in_PBE0-D3(BJ)": {"bonds_to_the_centre": [{"ligand": "Me", "count": 3, "distances_Å": {"Sn–C": 2.146}, "bond_order": 0.86, "relaxed_force_constant_N_per_m": 211, "ligand's_intrinsic_charge_e": -0.29}, {"ligand": "hmds", "count": 1, "distances_Å": {"Sn–N": 2.069}, "bond_order": 0.75, "relaxed_force_constant_N_per_m": 237, "ligand's_intrinsic_charge_e": -0.42}], "angles_degrees": {"C–Sn–C": [107, 108, 114], "C–Sn–N": [107, 109, 112]}, "centre's_charge_e": {"intrinsic": 1.26, "Bader": 1.75}, "dipole_moment_D": 1.08, "highest_filled_level_eV": -6.56, "orbital_gap_eV": 6.14, "zero_point_energy_kJ_per_mol": 886.3, "entropy_at_298_K_J_per_mol_K": 681, "strongest_harmonic_infrared_bands_[cm⁻¹,km/mol]": [[778, 177], [856, 149], [899, 323], [977, 553], [1270, 153]], "atoms_Å": "Sn 0.000 0.000 0.000; C 1.296 -0.537 -1.624; H 1.161 -1.579 -1.909; H 2.330 -0.391 -1.312; H 1.098 0.094 -2.491; C 0.278 2.087 0.422; H 1.242 2.303 0.877; H -0.515 2.452 1.072; H 0.216 2.618 -0.530; C -2.083 -0.263 -0.429; H -2.603 -0.568 0.479; H -2.240 -1.017 -1.197; H -2.499 0.686 -0.769; C 2.080 -3.646 0.929; Si 0.412 -2.908 1.381; C -0.768 -3.334 -0.018; C -0.272 -3.792 2.888; N 0.526 -1.192 1.607; Si 1.505 -0.471 2.846; C 1.990 -1.681 4.196; C 3.109 0.183 2.114; C 0.587 0.914 3.714; H 2.833 -3.453 1.696; H 2.445 -3.214 -0.006; H 2.011 -4.728 0.795; H -0.758 -4.420 -0.139; H -0.495 -2.904 -0.984; H -1.794 -3.039 0.209; H -1.150 -3.271 3.275; H -0.580 -4.802 2.605; H 0.452 -3.883 3.697; H 2.505 -2.568 3.824; H 2.675 -1.165 4.874; H 1.128 -2.004 4.782; H 3.711 0.690 2.873; H 3.699 -0.645 1.715; H 2.945 0.890 1.298; H -0.352 0.538 4.127; H 1.187 1.297 4.544; H 0.354 1.755 3.061"}}, {"species": "SnMe3", "name": "trimethyltin", "formula": "C3H9Sn", "spin": "doublet", "⟨S²⟩_in_ωB97M-V": 0.752, "starts_relaxed": {"by the learned potential": 16, "by DFT, until clearly higher": 1}, "in_PBE0-D3(BJ)": {"bonds_to_the_centre": [{"ligand": "Me", "count": 3, "distances_Å": {"Sn–C": 2.164}, "bond_order": 0.91, "relaxed_force_constant_N_per_m": 194, "ligand's_intrinsic_charge_e": -0.28}], "angles_degrees": {"C–Sn–C": [108]}, "centre's_charge_e": {"intrinsic": 0.84, "Bader": 1.14}, "centre's_intrinsic_spin_population": 0.81, "dipole_moment_D": 0.38, "highest_filled_level_eV": -5.3, "orbital_gap_eV": 2.93, "zero_point_energy_kJ_per_mol": 280.2, "entropy_at_298_K_J_per_mol_K": 373, "strongest_harmonic_infrared_bands_[cm⁻¹,km/mol]": [[513, 70], [776, 134], [3052, 39], [3145, 23], [3166, 16]], "atoms_Å": "Sn 0.000 0.000 0.000; C 1.465 -0.328 1.559; H 2.473 -0.183 1.174; H 1.284 0.391 2.361; H 1.377 -1.337 1.961; C -1.965 -0.223 0.880; H -2.063 0.494 1.698; H -2.096 -1.230 1.273; H -2.740 -0.026 0.140; C 0.196 2.050 -0.667; H -0.552 2.279 -1.426; H 0.046 2.709 0.191; H 1.188 2.225 -1.080"}}, {"species": "hmds", "name": "bis(trimethylsilyl)aminyl radical", "formula": "C6H18NSi2", "smiles": "C[Si](C)(C)[N][Si](C)(C)C", "spin": "doublet", "⟨S²⟩_in_ωB97M-V": 0.754}], "run_times": ["search over shapes, conformers and spins, with the learned potential OrbMol-v2, 3 runs (13 to 40 atoms): 36 to 502 s each on 4 vCPUs (AMD EPYC, Intel Xeon).", "PBE0-D3(BJ) relaxations and vibrations, in the DFT code (40 atoms): 795 s on 16 vCPUs (AMD EPYC).", "single points in four functionals, with PBE0's charges and bond orders, in the DFT code (40 atoms): 377 s on 16 vCPUs (AMD EPYC).", "PBE0-D3(BJ) relaxations and vibrations, in the DFT code (13 atoms): 248 s on 4 vCPUs (AMD EPYC).", "single points in four functionals, with PBE0's charges and bond orders, in the DFT code (13 atoms): 102 s on 4 vCPUs (AMD EPYC).", "PBE0-D3(BJ) relaxations and vibrations, in the DFT code (27 atoms): 251 s on 8 vCPUs (AMD EPYC).", "single points in four functionals, with PBE0's charges and bond orders, in the DFT code (27 atoms): 218 s on 8 vCPUs (AMD EPYC).", "PBE0 single points without and with spin–orbit coupling, in the DFT code (40 atoms): 46 s on 16 vCPUs (AMD EPYC).", "CCSD(T) in a triple-zeta basis, and MP2 in a quadruple-zeta one, in the DFT code, 2 runs (27 to 40 atoms): 80 to 97 s each on one H200.", "PBE0 single points without and with spin–orbit coupling, in the DFT code (13 atoms): 35 s on 4 vCPUs (AMD EPYC).", "CCSD(T) in a triple-zeta basis, and MP2 in a quadruple-zeta one, in the DFT code (13 atoms): 183 s on 16 vCPUs (AMD EPYC).", "PBE0 single points without and with spin–orbit coupling, in the DFT code (27 atoms): 136 s on 8 vCPUs (AMD EPYC).", "PBE0-D3(BJ) single points of the two unrelaxed fragments, in the DFT code (27 atoms): 14 s on 16 vCPUs (AMD EPYC)."]}